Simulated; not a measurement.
{"formula": "MgNiIn5", "space_group": "P4/mmm", "property": "plasma frequency and Fermi velocity", "method": {"name": "r²SCAN", "program": "The DFT code and BoltzTraP2 26.3.1", "known_error": "In our tests on 28 metals, its plasma frequencies missed the measured ones by 13% in the median and were mostly too high, most of all in the magnets Fe and FeSn, at 1.7 and 2.6 times the measured."}, "notes": ["BoltzTraP2 interpolated the bands from 5775 irreducible k-points. The sums over the Fermi surface are at 300 K, without spin–orbit coupling. The plasma frequency is Drude's, unscreened. All electrons are taken to have one mean free path λ, which isn't calculated. Correlations that make electrons heavier are left out."], "values": {"plasma_frequency_eV": 6.94, "rms_fermi_velocity_1e5_m_per_s": 9.51, "resistivity_times_mean_free_path_1e-16_ohm_m2": 10.4, "lowest_plasma_frequency_eV": 6.83, "highest_plasma_frequency_eV": 6.99, "resistivity_times_mean_free_path_along_best_axis_1e-16_ohm_m2": 10.2, "resistivity_times_mean_free_path_along_worst_axis_1e-16_ohm_m2": 10.6}, "structure": {"cell": {"a": 4.469, "c": 7.727}, "sites": [["Mg", "1a", 0, 0, 0], ["Ni", "1b", 0, 0, 0.5], ["In", "1c", 0.5, 0.5, 0], ["In", "4i", 0, 0.5, 0.3042]], "relaxed_in": "r²SCAN", "starting_structure": "a calculated one from the Alexandria database"}, "ground_state": {"method": "r²SCAN", "program": "dft", "energy_above_hull_meV_per_atom": 56, "magnetic_order": "none"}, "notes_on_the_results": {"notes": ["The plasma frequency is 6.99 eV in the ab plane and 6.83 along c, with a root mean square of 6.94. On their own k-mesh, these sums have 0.45 states per eV and atom at the Fermi level.", "The resistivity times λ is 10.6 × 10⁻¹⁶ Ω m² in the ab plane and 10.2 along c, with a harmonic mean of 10.4."]}, "run_times": {"this_property": ["r²SCAN single point with band energies, 2 runs (7 atoms, 294 k-points): 16 s (bands at 60 k-points) and 19 s (bands at 147 k-points) on 4 vCPUs (AMD EPYC).", "r²SCAN single point with band energies, 11 runs (7 atoms, 294 k-points): from 8 s (bands at 324 k-points) to 26 s (bands at 2,156 k-points) on 16 vCPUs (AMD EPYC), summing to 2.8 min.", "BoltzTraP2, band interpolation and Boltzmann transport, 5 runs (7 atoms, 7 bands): from 13 s (324 irreducible k-points) to 40 s (2,156 irreducible k-points) on 4 vCPUs (Intel Xeon), summing to 1.8 min.", "BoltzTraP2, band interpolation and Boltzmann transport (7 atoms, 7 bands, 5,775 irreducible k-points): 3.6 min on 32 vCPUs (AMD EPYC).", "Together these used 2.8 vCPU-hours."]}}